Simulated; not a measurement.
{"property": "XPS core-level shifts at a defect", "host": "monoclinic HfO₂", "formula": "HfO2", "space_group": "P2_1/c", "defect": "Ca on a site of Hf next to an interstitial Cu", "symbol": "Ca_Hf–Cu_i(-3)", "charge": -3, "series": ["Core-level shifts of Ca in monoclinic HfO₂", "Core-level shifts of Cu in monoclinic HfO₂", "Core-level shifts of the host's atoms around a guest on a site of Hf next to an interstitial Cu in monoclinic HfO₂"], "method": "Every value is calculated by DFT, and not measured, in the plane-wave PAW program VASP 6.6.1. The cell has 144 sites, on a lattice from r²SCAN in our DFT code, with one mean-value k-point, a cutoff of 410 eV, a finer grid for the density than usual and the PAW files Ca_sv, Cu, Hf_sv_GW and O. The start is the lowest state of this charge in an earlier search of many sites, shapes and spins, in r²SCAN and HSE06. Its relaxation is in the meta-GGA r²SCAN, as a closed shell. That state's bonds, charges and core levels are used to choose at most three atoms, within 5.5 Å of the defect. On that structure, r²SCAN, the screened hybrid HSE06 and the GGA PBEsol give each one's binding energy as the difference of two total energies (ΔSCF), without and with a whole core hole. Its electron leaves the cell, the valence electrons relax, and the atoms and the other core electrons are held. The hole has no spin, and there is no spin–orbit coupling. Such an energy holds a constant of the PAW file, so only its shift is given, from a reference in the same supercell. Our own code aligns each cell with the perfect one by its far atoms' core levels, and takes out the potential of a charged defect's images, as Kumagai and Oba's point charges (Phys. Rev. B 89, 195205) in the crystal's calculated static permittivity. Bader charges are from critic2, with the smooth valence density summed in the whole density's basins, so they can differ from all-electron ones. The warm-ups start from neutral atoms' density, which in a charged cell draws a harmless warning from VASP's mixer (BRMIX).", "definitions": "A positive shift is to a higher binding energy. It's that between two peaks of one sample, with one Fermi level, in the limit of few defects. A defect that moves the Fermi level also moves all the peaks together, which isn't counted. A charged defect's own potential is counted, with no screening by free carriers or by a nearby defect of the other sign. The initial-state part is from the Kohn–Sham core level in the ground state, and the screening part is the rest, which is negative where the electrons screen the hole better than at the reference. The final state is the one that an SCF with a closed shell reached, and there are no satellites, widths or intensities. Few atoms lie beside a dilute defect, so a shift doesn't show that its peak could be seen. A small v is a vacancy.", "lab_check": "This method missed its lab check, whose mark was a mean miss of 25%. On 36 shifts of a host's atom with one or two known bonds changed, r²SCAN's mean miss was 0.63 eV, or 56% of the measured shifts' mean size (59% in HSE06 and 52% in PBEsol). Of the 34 that were measured at 0.3 eV or more, it gave 33 the right sign and 1 almost no shift, but it gave the smaller shift of Si–H in silicon the wrong sign. All are lines of O, C, Si, Ge or As, so no metal's line was checked, and none was measured at a lone defect in a bulk crystal. They are of the same bond at a surface, at an interface or in a film, where its strain, screening and charge differ. Our shift was too large in 13 of the 14 where our defect was charged (mostly O–H), and too small in 15 of the 22 where it was neutral. On 6 shifts between two forms of a guest, mostly in heavily doped or implanted samples, r²SCAN's mean miss was 2.55 eV (89%), with every sign right. Most of that miss is from two shifts in SiO₂ between forms of opposite charge, which it made about 2.5 times too large.", "known_error": "In our tests in r²SCAN, a cell about twice as large moved 35 shifts at 16 charged defects by a mean 0.02 eV (1.5% of their mean size) and at most 0.08, and 12 shifts at 6 neutral ones by a mean 0.04 eV (6%) and at most 0.15, at a deep defect in silicon. A cutoff of 600 eV with harder PAW files for the light elements moved 20 shifts by a mean 0.01 eV (0.7%). Like atoms' core levels in the perfect cells differ by up to 0.04 eV, and mostly by under 0.01, so a shift of under 0.1 eV means little. Searching 61 defects again, with three times the random moves, found a lower state at 7 of their 183 stable charges (4%).", "lines": [{"line": "Ca 2p", "atom": "Ca1", "which": "the defect's own Ca", "neighbours_in_r²SCAN": "7 O at 2.27 to 2.38 Å and 1 Cu at 2.58 Å", "Bader_charge_in_r²SCAN_e": 1.52, "against": "the line of Ca_Hf(-2) in the same crystal", "shift_eV": {"r²SCAN": -0.23, "HSE06": -0.16, "PBEsol": -0.27}, "agreement_between_methods": "The three methods agree on the sign. They span 0.11 eV, or 50% of their mean size.", "parts_in_r²SCAN_eV": {"initial_state": 0.06, "screening": -0.29}, "alignment_and_images_included_in_r²SCAN_eV": -0.07, "reference_sites_in_r²SCAN": [{"neighbours": "7 O at 2.20 to 2.40 Å", "Bader_charge_e": 1.56}]}, {"line": "Cu 2p", "atom": "Cu2", "which": "the defect's own Cu", "neighbours_in_r²SCAN": "4 O at 1.97 to 2.42 Å, 4 Hf at 2.56 to 2.81 Å and 1 Ca at 2.58 Å", "Bader_charge_in_r²SCAN_e": -0.04, "against": "the line of Cu_Hf(-3) in the same crystal", "shift_eV": {"r²SCAN": 1.83, "HSE06": 1.79, "PBEsol": 1.7}, "agreement_between_methods": "The three methods agree on the sign. They span 0.13 eV, or 7% of their mean size.", "parts_in_r²SCAN_eV": {"initial_state": 2.42, "screening": -0.59}, "alignment_and_images_included_in_r²SCAN_eV": 0.14, "reference_sites_in_r²SCAN": [{"neighbours": "4 O at 1.96 to 2.48 Å", "Bader_charge_e": 0.78}]}, {"line": "O 1s", "atom": "O4", "which": "the O whose bonds the defect changes most, or one of several such, which is on or near a site of its own, 2.1 Å from the nearest part of the defect", "neighbours_in_r²SCAN": "2 Hf at 2.05 to 2.06 Å, 1 Cu at 2.07 Å, 1 Ca at 2.28 Å and 1 O at 2.51 Å", "Bader_charge_in_r²SCAN_e": -1.27, "against": "the line of O on the same kind of site in the perfect crystal", "shift_eV": {"r²SCAN": -1.35, "HSE06": -1.4, "PBEsol": -1.24}, "shift_from_the_mean_line_of_all_its_sites_eV": {"r²SCAN": -1.59, "HSE06": -1.66, "PBEsol": -1.48}, "agreement_between_methods": "The three methods agree on the sign. They span 0.16 eV, or 12% of their mean size.", "parts_in_r²SCAN_eV": {"initial_state": -0.96, "screening": -0.39}, "alignment_and_images_included_in_r²SCAN_eV": -0.49, "reference_sites_in_r²SCAN": [{"share": 0.5, "neighbours": "4 Hf at 2.14 to 2.25 Å", "Bader_charge_e": -1.36, "shift_from_the_mean_eV": 0.24}, {"is_this_atom's": true, "share": 0.5, "neighbours": "3 Hf at 2.04 to 2.14 Å", "Bader_charge_e": -1.3, "shift_from_the_mean_eV": -0.24}]}], "structure_in_r²SCAN": {"shape": "One Ca lies on a 7-fold site of Hf, with 7 O at 2.27 to 2.38 Å and 1 Cu at 2.58 Å. One Cu lies between the sites, with 4 O at 1.97 to 2.42 Å, 4 Hf at 2.56 to 2.81 Å and 1 Ca at 2.58 Å. Those two atoms are 2.58 Å apart.", "largest_force_eV_per_Å": 0.03, "triplet_above_the_closed_shell_at_this_structure_and_k_point_eV": 1.53, "nearest_and_most_shifted_atoms": {"columns": "atom, x, y and z (Å from the defect's middle), Bader charge (e), and initial-state shift (eV; Ca 2p, Cu 2p, Hf 4f and O 1s) from its own site in the perfect crystal, or for one of the defect's own atoms from its reference", "rows": ["Ca1 -1.235 0.023 0.375 +1.52 +0.06", "Cu2 1.235 -0.023 -0.375 -0.04 +2.42", "O3 0.138 -1.655 -0.410 -1.29 -0.57", "O4 0.486 1.421 0.907 -1.27 -0.96", "O5 -1.780 1.543 -1.217 -1.36 -0.91", "O6 -2.791 -1.266 1.408 -1.36 -0.92", "O7 -2.319 1.621 1.591 -1.34 -0.81", "O8 -0.292 -0.727 2.346 -1.29 -0.97", "O9 -2.277 -1.156 -1.411 -1.36 -0.85", "O10 2.455 -1.206 1.294 -1.37 -0.43", "O11 3.059 -1.236 -1.402 -1.35 -0.62", "Hf12 1.849 2.460 -0.210 +2.46 -1.09", "Hf13 2.289 0.382 -2.677 +2.45 -0.99", "Hf14 1.875 -2.702 -0.168 +2.61 -0.57", "O15 1.182 2.080 -2.198 -1.30 -0.56", "Hf16 3.974 -0.021 0.246 +2.56 -0.78", "O17 3.646 1.497 -1.196 -1.36 -0.81"]}, "references": {"Ca_Hf(-2)": "One Ca lies on a 7-fold site of Hf, with 7 O at 2.20 to 2.40 Å.", "Cu_Hf(-3)": "One Cu lies 0.73 Å from a 7-fold site of Hf, with 4 O at 1.96 to 2.48 Å."}, "primitive_cell_Å": ["5.1136 0.0000 -0.0068", "0.0000 5.1816 0.0000", "-0.8647 0.0000 5.2237"], "supercell_matrix": [[-1, 2, -1], [1, 2, 1], [2, -1, -1]], "nearest_image_Å": 12.4}, "run_times": ["r²SCAN relaxation in VASP, with core levels and a triplet's single point, 3 runs (144 to 145 atoms): 701 to 3,014 s each on 16 vCPUs (AMD EPYC, Intel Xeon).", "r²SCAN relaxation of the perfect cell in VASP, with core levels (144 atoms): 401 s on 16 vCPUs (AMD EPYC).", "r²SCAN single point in VASP, and its Bader charges in critic2, 4 runs (144 to 145 atoms): 380 to 1,867 s each on 16 vCPUs (AMD EPYC).", "r²SCAN single points without a core hole and with each, in VASP, from a semilocal warm-up, 4 runs (144 to 145 atoms): 464 to 2,398 s each on 16 vCPUs (AMD EPYC).", "HSE06 single point without a core hole, in VASP, from a semilocal warm-up, 4 runs (144 to 145 atoms): 1,497 to 2,510 s each on 16 vCPUs (AMD EPYC, Intel Xeon).", "HSE06 single point with a core hole, in VASP, from a semilocal warm-up, 7 runs (144 to 145 atoms): 1,078 to 2,645 s each on 16 vCPUs (AMD EPYC, Intel Xeon).", "PBEsol single points without a core hole and with each, in VASP, from a semilocal warm-up, 4 runs (144 to 145 atoms): 318 to 1,273 s each on 16 vCPUs (AMD EPYC).", "PBEsol single point without a core hole, in VASP, from a semilocal warm-up (144 atoms): 178 s on 16 vCPUs (AMD EPYC)."]}